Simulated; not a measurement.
{"formula": "Zr2Cr4Zn3N3", "space_group": "C2/c", "property": "altermagnetism and spin splitting", "method": {"name": "r²SCAN", "program": "dft", "known_error": "Its classing of a given order agreed with a second analysis for all 137 antiferromagnets in our tests, so it is as sure as the calculated order and structure."}, "notes": ["The remaining notes are on the crystal's structure and ground state.", "r²SCAN can give a metal moments that are too large, or that the real one lacks, and can choose the wrong order.", "r²SCAN puts the magnetic metals Cr, Fe and Co too low in energy beside many of their compounds, so this crystal's energy above the hull may be too high."], "structure": {"cell": {"a": 8.933, "b": 5.124, "c": 13.568, "beta": 102.66}, "sites": [["Zr", "8f", 0.0462, 0.0825, 0.8902], ["Cr", "8f", 0.1113, 0.4165, 0.0834], ["Cr", "8f", 0.2224, 0.4168, 0.4167], ["Zn", "4e", 0, 0.4368, 0.25], ["Zn", "8f", 0.24, 0.1565, 0.2498], ["N", "4c", 0.25, 0.25, 0], ["N", "8f", 0.0827, 0.2484, 0.5]], "relaxed_in": "r²SCAN", "starting_structure": "a calculated one from the Open Quantum Materials Database"}, "values": {"is_altermagnet": false, "largest_spin_moment_within_a_sphere_μB": 2.37, "best_other_order_less_best_altermagnet_meV_per_magnetic_atom": -2.8}, "ground_state": {"method": "r²SCAN", "program": "dft", "energy_above_hull_meV_per_atom": 118, "magnetic_order": "antiferromagnetic"}, "notes_on_the_results": {"notes": ["In the calculated order, spins are opposed in all of the Cr2–Cr2 pairs at 2.79 Å and in none of the Cr1–Cr2 pairs at 2.80 Å. An element's sites are numbered as they come in the structure. The real crystal's pattern can be another.", "It isn't an altermagnet, since an inversion takes one spin's atoms to the other's, which makes the two spins' bands the same at every k-point. Of the orders that were searched, the best altermagnet lies within 4 meV per Cr of it, which is too close to rank. The two oppose about the same shares of the near pairs of spins, so a list of orders by those shares may show them as one."]}}